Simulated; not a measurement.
{"formula": "Hg2GeSiP4", "space_group": "I-4", "property": "surface energy and band edges", "of": {"face": "(1 0 3)", "terminations": ["Ge, with P at 0.52 Å beneath it as cut", "P, with Si at 0.37 Å beneath it as cut"]}, "method": {"name": "r²SCAN on a slab", "program": "dft"}, "notes": ["The cut breaks 5.2 Hg–P (2.55 Å), 3.5 Ge–P (2.34 Å) and 1.7 Si–P (2.26 Å) bonds per nm², for the two new faces together.", "The slab's two sides differ, so its energy and stress are their means, and any pair of numbers is in the order of the terminations.", "The slab is bare and stoichiometric. A learned potential (PET-OMat) chose its cut.", "The values leave out spin–orbit coupling."], "caution": "Some of these results are doubtful; see the notes after them.", "structure": {"cell": {"a": 5.691, "c": 10.748}, "sites": [["Hg", "2a", 0, 0, 0], ["Hg", "2c", 0, 0.5, 0.25], ["Ge", "2b", 0, 0, 0.5], ["Si", "2d", 0, 0.5, 0.75], ["P", "8g", 0.2124, 0.2562, 0.628]], "relaxed_in": "r²SCAN", "starting_structure": "a calculated one from the Open Quantum Materials Database", "slab": {"atoms": 48, "thickness_A": 18.2, "surface_cell": {"a": 5.69, "b": 10.48, "gamma": 105.8}}}, "values": {"mean_surface_energy_J_per_m2": null, "ionisation_energy_eV": null, "electron_affinity_eV": null}, "ground_state": {"method": "r²SCAN", "program": "dft", "energy_above_hull_meV_per_atom": 4, "magnetic_order": "none"}, "notes_on_the_results": {"notes": ["As cut, the slab has an electric field inside, from a polar cut or from charge that passes between its sides, and it wasn't relaxed. Another termination of this face needn't have one. Such a field tilts a slab's levels, and makes its energy depend on its thickness. So its figures are unreliable, and none is given as a value.", "The remaining notes are on the crystal's structure and ground state.", "Without spin–orbit coupling, a narrow gap in r²SCAN of a compound of Sb, Te, Hg or Tl can be too wide as well as too narrow."], "on_the_method": {"known_error": "None applies, since it gives no value."}}, "run_times": {"this_property": ["The learned potential PET-OMat, first guess at the structure, which DFT may not use (8 atoms): 7 s on 4 vCPUs (Intel Xeon).", "The learned potential PET-OMat, screening and relaxations of candidate slabs, 4 runs (at most 128 atoms): from 80 s (1 face) to 6.0 min (14 faces) on 16 vCPUs, summing to 11 min.", "r²SCAN single point, 26 runs: from 12 s (24 atoms, 25 k-points, cell with vacuum) to 5.1 min (96 atoms, 30 k-points, cell with vacuum) on 16 vCPUs (AMD EPYC), summing to 28 min.", "r²SCAN single point, 3 runs: from 19 s (8 atoms, 225 k-points) to 27 s (24 atoms, 9 k-points, cell with vacuum) on 4 vCPUs (AMD EPYC), summing to 67 s.", "r²SCAN single point (16 atoms, 702 k-points): 94 s on 16 vCPUs (AMD EPYC).", "r²SCAN single point, 2 runs: 13 s (8 atoms, 175 k-points) and 26 s (16 atoms, 108 k-points) on 4 vCPUs.", "r²SCAN relaxation in a fixed cell, 4 runs (cell with vacuum): from 31 s (24 atoms, 16 k-points, 7 steps) to 67 s (64 atoms, 8 k-points, 7 steps) on 16 vCPUs (AMD EPYC), summing to 3.2 min.", "r²SCAN single point with band energies, 2 runs (cell with vacuum): 52 s (40 atoms, 25 k-points, bands at 20 k-points) and 2.0 min (64 atoms, 15 k-points, bands at 22 k-points) on 16 vCPUs (AMD EPYC).", "r²SCAN single point with band energies (8 atoms, 5×5×5 k-mesh, bands at 1 k-point): 10 s on 4 vCPUs (AMD EPYC).", "HSE06 single point with band energies (8 atoms, 5×5×5 k-mesh, bands at 2 k-points): 23 s on 16 vCPUs (AMD EPYC).", "HSE06 single point, 2 runs (cell with vacuum): 48 s (24 atoms, 9 k-points) and 2.3 min (48 atoms, 6 k-points) on 16 vCPUs (AMD EPYC).", "Together these used 13 vCPU-hours.", "These runs were for 7 cuts of its faces together."]}}